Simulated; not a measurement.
{"material": "R-3m Bi₃Se₄(0001) on Pm-3n W(111)", "family": "joints between two conductors", "design": {"substrate": "W Pm-3n", "film": "Bi3Se4", "fit": 1}, "method": "One abrupt interface between two stoichiometric slabs in vacuum, at 0 K, with the film strained to the substrate. Indices are on the axes of each space group's standard setting. Each crystal was relaxed beforehand in r²SCAN+rVV10 in VASP. The learned potential PET-MAD ranked its faces and endings, and with D3 chose the arrangement, and but for magnetic metals and some other magnets set the film's thinning and inner displacements and each slab's far face, which DFT holds as they are. r²SCAN+rVV10 in our DFT code (PAW, 480 eV, dipole correction) relaxed up to 6 Å on each side of the interface, and the same atoms of each slab alone, for up to three pairs of endings. The values are those of the pair with the highest work of separation less the cost of its two cuts, which is the potential's less what the bare slabs gain in DFT.", "check_against_measurements": {"summary": "The works were compared with published values for 30 pairs. The 6 pairs of solid elements, whose values rest on estimated surface energies, were 0.27 J/m² off (root mean square), but the 24 of a metal on a carbide, nitride or boride, mostly measured as liquid drops and then raised by 28% (the median by which the solid metals' calculated surface energies exceed their liquids' measured surface tensions), were 1.3 J/m² too high on average, and their differences hardly beat predicting none (1.15 against 1.26 J/m²). The work functions of 41 faces, nearly all of elements, were 0.31 eV off, and 0.11 eV too low on average. Works between other compounds, and the distance, are unchecked. About a fifth of the library was added after this comparison: most of its magnets, ordered alloys and semimetals, every crystal of over 24 atoms, and those with Pr, Nd or a noble gas.", "properties": {"work of separation": {"bar": "missed, with an error in a change of 1.18 J/m², against a bar of 0.45 and 1.44 for predicting no change", "least_change_taken_as_resolved": "1.45 J/m²"}, "contact potential": {"bar": "missed, with an error in a change of 0.41 eV, against a bar of 0.30 and 0.82 for predicting no change", "least_change_taken_as_resolved": "0.45 eV"}}}, "warnings": ["Nothing tests how far the two crystals would react in time, or whether this interface could be grown. Other faces, endings or oxygen contents can give very different values."], "caution": "Some of these results are doubtful; see the notes after them.", "substrate": {"formula": "W", "space_group": "Pm-3n", "lattice_lengths_A": [5.037, 5.037, 5.037], "face": "(111)", "cells_in_the_ending": 1, "outer_planes_before_relaxing": "W, W₃ at 0.7 Å, W at 1.5 Å, W₃ at 2.2 Å", "bare_work_function_eV": 4.36}, "film": {"formula": "Bi3Se4", "space_group": "R-3m", "lattice_lengths_A": [4.327, 4.327, 37.874], "face": "(0001)", "cells_in_the_ending": 1, "outer_planes_before_relaxing": "Se, Bi at 1.4 Å", "on_the_relaxed_bare_face": "each element's outermost atom lies at a depth of 0.0 Å for Se and 1.5 Å for Bi", "note": "The lattice lengths are the unstrained crystal's, and the bare levels the strained film's.", "bare_work_function_eV": 4.36}, "fit": "3 cells of Bi₃Se₄(0001) on 1 of W(111), with [10-10] along [10-1], in 43.9 Å² and 53 atoms; the film is strained by −5.0% and −5.0% in the plane and +7.7% along its normal", "values": {"work_of_separation_J_per_m2": 3.39, "shortest_distance_across_A": 2.52, "contact_potential_eV": -0.0}, "standard_errors": {}, "definitions": {"work_of_separation_J_per_m2": "The energy to part the interface into two relaxed slabs, with the film still strained.", "shortest_distance_across_A": "The shortest distance between an atom of the substrate and one of the film.", "contact_potential_eV": "The film's work function less the substrate's, on the bare faces that join."}, "search": ["the learned potential PET-MAD, with D3's dispersion, relaxed 32 placings of 2 pairs of endings, and has a work of separation of 3.17 J/m² for this one", "W ends, before relaxing and in one cell of its face, in W, W₃ at 0.7 Å, W at 1.5 Å, W₃ at 2.2 Å", "Bi₃Se₄ ends, before relaxing and in one cell of its face, in Se, Bi at 1.4 Å"], "other_endings": ["in the same DFT with W ending in W₃, W at 0.7 Å, W₃ at 1.5 Å, W at 2.2 Å, which ranks 0.11 J/m² behind: contact potential −0.14 eV and work of separation 3.29 J/m², with a bare work function of 4.49 eV for W and Se–W nearest across (its joined cell's furthest atom, of Bi, moved 2.49 Å; less sure, for a rearranged joined cell, the start of a reaction or of mixing and a slab that may have changed form)"], "bonding": "shortest distance across 2.52 Å (Se–W, the film's atom first); contacts within 1.17 times their covalent radii and 0.7 Å of both atoms' shortest: Se–W 22.8 per nm² at 2.52–2.79 Å, Bi–W 2.3 per nm² at 3.03 Å", "structure": {"cell_A": [[7.123, 0.0, 0.0], [-3.562, 6.169, 0.0], [0.0, 0.0, 38.4]], "symbols": "W W W W W W W W W W W W W W W W W W W W W W W W W W W W W W W W Se Bi Se Bi Se Bi Se Se Bi Se Bi Se Bi Se Se Bi Se Bi Se Bi Se", "substrate_atoms": 32, "positions_from_the_learned_potential_A": [[2.98, 4.6, 7.21], [1.67, 0.27, 7.21], [6.06, 1.3, 7.21], [3.56, 2.06, 7.71], [0.93, 5.58, 8.43], [-1.73, 4.17, 8.44], [0.82, 2.57, 8.44], [-3.56, 6.17, 9.26], [2.72, 0.52, 9.93], [5.31, 2.09, 9.93], [2.66, 3.55, 9.93], [0.0, 4.11, 10.63], [0.89, 1.54, 11.35], [1.78, 6.16, 11.35], [-2.67, 4.63, 11.35], [3.56, 2.06, 12.1], [-0.88, 2.58, 12.82], [1.78, 4.11, 12.82], [-0.89, 5.65, 12.83], [0.0, 0.01, 13.54], [4.45, 3.62, 14.25], [1.79, 2.03, 14.27], [4.45, 0.53, 14.25], [-0.03, 4.14, 14.96], [2.63, 4.67, 15.7], [-1.84, 6.08, 15.79], [-0.85, 1.57, 15.72], [3.59, 2.1, 16.39], [0.73, 5.67, 17.12], [-1.87, 3.85, 17.2], [0.95, 2.79, 17.06], [3.38, 6.08, 17.79], [-0.74, 3.04, 31.19], [0.45, 5.1, 29.65], [1.64, 3.04, 27.54], [2.83, 5.1, 25.76], [0.46, 5.1, 24.16], [0.52, 2.85, 21.3], [4.12, 4.3, 19.45], [2.82, 5.1, 31.19], [0.45, 0.99, 29.65], [-1.92, 5.09, 27.54], [2.83, 0.98, 25.76], [0.44, 0.98, 24.17], [-1.45, 5.11, 21.62], [2.37, 0.92, 18.26], [2.82, 0.98, 31.19], [4.01, 3.04, 29.65], [5.2, 0.98, 27.54], [-0.73, 3.04, 25.76], [4.0, 3.04, 24.16], [1.28, 5.53, 20.1], [-0.7, 2.2, 18.89]], "relaxed_positions_A": [[2.98, 4.6, 7.21], [1.67, 0.27, 7.21], [6.06, 1.3, 7.21], [3.56, 2.06, 7.71], [0.93, 5.58, 8.43], [-1.73, 4.17, 8.44], [0.82, 2.57, 8.44], [-3.56, 6.17, 9.26], [2.72, 0.52, 9.93], [5.31, 2.09, 9.93], [2.66, 3.55, 9.93], [0.0, 4.11, 10.63], [0.89, 1.54, 11.35], [1.78, 6.16, 11.35], [-2.67, 4.63, 11.35], [3.56, 2.06, 12.1], [-0.88, 2.58, 12.81], [1.79, 4.11, 12.82], [-0.9, 5.65, 12.83], [-0.0, 0.01, 13.54], [4.45, 3.62, 14.26], [1.79, 2.02, 14.29], [4.45, 0.55, 14.27], [-0.02, 4.14, 14.99], [2.65, 4.67, 15.73], [-1.85, 6.07, 15.79], [-0.86, 1.53, 15.71], [3.58, 2.11, 16.39], [0.76, 5.69, 17.16], [-1.87, 3.83, 17.25], [0.9, 2.77, 17.05], [3.47, 6.05, 17.8], [-0.7, 3.0, 31.21], [0.49, 5.06, 29.66], [1.68, 2.99, 27.55], [2.87, 5.05, 25.78], [0.5, 5.06, 24.16], [0.62, 2.9, 21.25], [4.09, 4.28, 19.49], [2.86, 5.05, 31.21], [0.49, 0.95, 29.66], [-1.88, 5.05, 27.55], [2.87, 0.94, 25.78], [0.48, 0.94, 24.18], [-1.46, 5.08, 21.63], [2.4, 0.94, 18.29], [2.86, 0.94, 31.21], [4.05, 3.0, 29.66], [5.24, 0.94, 27.55], [-0.69, 3.0, 25.78], [4.04, 3.0, 24.16], [1.23, 5.61, 20.15], [-0.71, 2.15, 18.93]], "largest_force_eV_per_A": 0.038}, "notes_on_the_results": {"warnings": ["The joined cell has rearranged, moving an atom of Bi in Bi₃Se₄ by 2.4 Å, and another search could end elsewhere.", "The crystals have begun to react or mix, and the values include that. These atoms have lost at least half of their shortest bonds to their own crystal, and are bonded to the other: 1 Se of Bi₃Se₄ (from Bi to W) and 1 Bi of Bi₃Se₄ (from Se to W).", "In the joined cell, through much of the slab of Bi₃Se₄, some distances between neighbours have changed by about 0.5 Å beyond any strain, so it may no longer have the structure that is named."]}, "run_times": ["structure search with the learned potential PET-MAD and D3 (53 atoms): 176 s on 16 vCPUs (AMD EPYC).", "r²SCAN+rVV10 relaxation of a slab in our DFT code, 5 runs (21 to 53 atoms): 31 to 204 s each on 16 vCPUs (AMD EPYC).", "r²SCAN+rVV10 single point of a slab in our DFT code, 5 runs (21 to 53 atoms): 18 to 125 s each on 16 vCPUs (AMD EPYC)."]}